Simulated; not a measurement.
{"formula": "Sc2CoAuC", "space_group": "P4/mmm", "property": "magnetic ground state among collinear orders", "method": {"name": "r²SCAN", "program": "dft", "known_error": "On metals of V to Ni other than oxides and halides in our tests, it told rightly whether a magnet has a net moment or is an antiferromagnet in 82 of 96, made strong magnets' net moments 14% too large on average, and gave moments to 13 of 22 that have no magnetic order. Its competing phases and elements may have used one too. Put on one zero, their energies agreed within 0.13 meV per atom in nine of ten, but about one magnetic run in fifty ended in another state."}, "notes": ["The moments are spins alone, and a site's is that within a sphere whose radius is about 0.4 of its atom's shortest bond.", "The values with spin–orbit coupling rest on a further run, with no atom moved and the spins started along c. All the others leave it out.", "r²SCAN can give a metal moments that are too large, or that the real one lacks, and can choose the wrong order."], "caution": "Some of these results are doubtful; see the notes after them.", "structure": {"cell": {"a": 4.606, "c": 3.609}, "sites": [["Sc", "2e", 0, 0.5, 0.5], ["Co", "1a", 0, 0, 0], ["Au", "1c", 0.5, 0.5, 0], ["C", "1b", 0, 0, 0.5]], "relaxed_in": "r²SCAN", "starting_structure": "a calculated one from the Open Quantum Materials Database"}, "values": {"magnetic_order": "antiferromagnetic", "kind_of_order_is_decided_in_this_method": true, "net_moment_μB_per_formula_unit": 0.0, "site_moments_μB": {"Co": [1.05, -1.05]}, "with_spin_orbit": {"sizes_of_spin_moments_μB": {"Co": 1.04}}, "without_it_on_the_same_k_points": {"sizes_of_spin_moments_μB": {"Co": 1.01}}, "list_of_orders": [{"order": "the ground state's order (spins opposed in all of the Co–Co pairs at 3.58 Å and none at 4.60 Å)", "energy_meV_per_magnetic_atom": -40}, {"order": "spins opposed in all of the Co–Co pairs at 3.58 Å and half at 4.60 Å", "energy_meV_per_magnetic_atom": -26}, {"order": "spins opposed in all of the Co–Co pairs at 3.58 Å and all at 4.60 Å", "energy_meV_per_magnetic_atom": -15.7}, {"order": "no moments", "energy_meV_per_magnetic_atom": 0}]}, "ground_state": {"method": "r²SCAN", "program": "dft", "energy_above_hull_meV_per_atom": 0}, "notes_on_the_results": {"notes": ["By their coarse meshes of k-points, the list's energies can be several meV off.", "Spins are opposed in all of the Co–Co pairs at 3.61 Å and in none at 4.61 Å. The spins form alternating (001) layers, 3.6 Å apart.", "This is the lowest state found from eight collinear starts. The list's distances and energies, per Co, are from rougher runs with fewer k-points, on the structure relaxed from parallel spins. With the two compared states relaxed and with the full k-points, this state lies 35 meV per Co below the state without moments."]}}